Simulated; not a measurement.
{"series": "Core levels of the products of the adsorption of fluorinating gases on bare NiSi(010), in the setting Pnma, whose b is the shortest axis", "what_changes": "the gas", "about": "These values are gathered from the members' own records, and the series may have further members that aren't given here. A pair of members is compared in the methods that have both. The methods disagree on it if two put it in opposite orders, each by more than any stated margin, and it's otherwise too close to tell if one is within that margin. Signs are counted likewise. A percentage is null where the mean size is within the margin. Agreement between methods doesn't show that they're right.", "quantities": [{"quantity": "F 1s binding energy from the Fermi level, in eV", "methods_and_checks": ["Plane-wave PAW DFT in VASP 6.6.1, as the difference of total energies with and without a core hole, corrected on a surface for the hole's periodic images. Each functional takes the same structure, which r²SCAN+rVV10 in our DFT code relaxed, mostly from a learned potential's proposal. Each element's binding energies are tied to one measured line, so the functionals' agreement on their size shows little, and it's their changes between members that test them. The runs have a frozen core, and on our test molecules r²SCAN's 2p shifts of Al, Si, P and S were on average 6 to 7% larger than all-electron PySCF's, by up to 0.6 eV, and some metals' were off by as large a share or more. A small shift whose initial- and final-state parts nearly cancel can be off by a larger one. A member with unlike atoms of an element gives the sort that its note names. Unless the quantity names an element, that atom can be of another element from one member to the next, as the one that binds comes first. Outside metals each face has its own zero, its vacuum level, so a change of binding energy between faces includes that of their potentials, and spectra wouldn't show it as it stands. Members can differ in their site and coverage, and their own records have the known errors."], "members": [{"member": "HF", "note": "1s of F, bonded to Si of the surface; its sort is unchecked against measurements", "r²SCAN": 685.06, "RPBE": 685.0, "PBEsol": 685.07}, {"member": "F2", "note": "1s of F, bonded to Si of the surface; its sort is unchecked against measurements", "r²SCAN": 684.99, "RPBE": 684.94, "PBEsol": 685.01}, {"member": "NF3", "note": "1s of F, bonded to Si of the surface; its sort is unchecked against measurements", "r²SCAN": 684.99, "RPBE": 684.95, "PBEsol": 685.01}, {"member": "SF4", "note": "1s of F, bonded to Si of the surface; its sort is unchecked against measurements", "r²SCAN": 685.0, "RPBE": 684.95, "PBEsol": 685.02}, {"member": "SF6", "note": "1s of F, bonded to Si of the surface; its sort is unchecked against measurements", "r²SCAN": 685.05, "RPBE": 684.98, "PBEsol": 685.05}, {"member": "ClF3", "note": "1s of F, bonded to Si of the surface; its sort is unchecked against measurements", "r²SCAN": 684.83, "RPBE": 684.79, "PBEsol": 684.85}, {"member": "XeF2", "note": "1s of F, bonded to Si of the surface; its sort is unchecked against measurements", "r²SCAN": 685.06, "RPBE": 684.99, "PBEsol": 685.07}], "agreement": {"margin": 0.1, "all methods": {"on_each_member's_sign": {"agree": 7, "disagree": 0}, "on_each_pair's_order": {"agree": 6, "disagree": 0, "too_close_to_tell": 15}}, "RPBE against r²SCAN": {"on_each_member's_sign": {"agree": 7, "disagree": 0}, "on_each_pair's_order": {"agree": 6, "disagree": 0, "too_close_to_tell": 15}, "mean_difference": -0.0543, "mean_absolute_difference_as_percent_of_the_mean_size": 0.0, "mean_absolute_difference_in_changes_between_members_as_percent_of_their_mean_size": null}, "PBEsol against r²SCAN": {"on_each_member's_sign": {"agree": 7, "disagree": 0}, "on_each_pair's_order": {"agree": 6, "disagree": 0, "too_close_to_tell": 15}, "mean_difference": 0.0143, "mean_absolute_difference_as_percent_of_the_mean_size": 0.0, "mean_absolute_difference_in_changes_between_members_as_percent_of_their_mean_size": null}}}, {"quantity": "shift of the named atom's line from the free molecule's, in eV", "methods_and_checks": ["Plane-wave PAW DFT in VASP 6.6.1, as the difference of total energies with and without a core hole, corrected on a surface for the hole's periodic images. Each functional takes the same structure, which r²SCAN+rVV10 in our DFT code relaxed, mostly from a learned potential's proposal. Each element's binding energies are tied to one measured line, so the functionals' agreement on their size shows little, and it's their changes between members that test them. The runs have a frozen core, and on our test molecules r²SCAN's 2p shifts of Al, Si, P and S were on average 6 to 7% larger than all-electron PySCF's, by up to 0.6 eV, and some metals' were off by as large a share or more. A small shift whose initial- and final-state parts nearly cancel can be off by a larger one. A member with unlike atoms of an element gives the sort that its note names. Unless the quantity names an element, that atom can be of another element from one member to the next, as the one that binds comes first. Outside metals each face has its own zero, its vacuum level, so a change of binding energy between faces includes that of their potentials, and spectra wouldn't show it as it stands. Members can differ in their site and coverage, and their own records have the known errors."], "members": [{"member": "HF", "note": "1s of F, bonded to Si of the surface; counted from free HF's F bonded to H; its sort is unchecked against measurements", "r²SCAN": -4.53, "RPBE": -4.77, "PBEsol": -4.51}, {"member": "F2", "note": "1s of F, bonded to Si of the surface; counted from free F2's F bonded to F; its sort is unchecked against measurements", "r²SCAN": -7.04, "RPBE": -7.19, "PBEsol": -7.1}, {"member": "NF3", "note": "1s of F, bonded to Si of the surface; counted from free NF3's F bonded to N; its sort is unchecked against measurements", "r²SCAN": -5.09, "RPBE": -5.11, "PBEsol": -5.03}, {"member": "SF4", "note": "2p3/2 of S in F2S, bonded to 2 F, and to Ni of the surface; counted from free SF4's S bonded to 4 F; its sort is unchecked against measurements", "r²SCAN": -7.82, "RPBE": -7.69, "PBEsol": -7.5}, {"member": "SF6", "note": "2p3/2 of S in F3S, bonded to 3 F, and to Ni of the surface; counted from free SF6's S bonded to 6 F; its sort is unchecked against measurements", "r²SCAN": -7.82, "RPBE": -7.69, "PBEsol": -7.49}, {"member": "ClF3", "note": "2p3/2 of Cl, bonded to Si of the surface; counted from free ClF3's Cl bonded to 3 F; its sort is unchecked against measurements", "r²SCAN": -9.67, "RPBE": -9.53, "PBEsol": -9.43}, {"member": "XeF2", "note": "3d5/2 of Xe, bonded to Ni of the surface; counted from free XeF2's Xe bonded to 2 F; its sort is unchecked against measurements", "r²SCAN": -4.7, "RPBE": -4.7, "PBEsol": -4.63}], "agreement": {"margin": 0.1, "all methods": {"on_each_member's_sign": {"agree": 7, "disagree": 0}, "on_each_pair's_order": {"agree": 19, "disagree": 0, "too_close_to_tell": 2}}, "RPBE against r²SCAN": {"on_each_member's_sign": {"agree": 7, "disagree": 0}, "on_each_pair's_order": {"agree": 19, "disagree": 0, "too_close_to_tell": 2}, "mean_difference": -0.00143, "mean_absolute_difference_as_percent_of_the_mean_size": 1.7, "mean_absolute_difference_in_changes_between_members_as_percent_of_their_mean_size": 7.6}, "PBEsol against r²SCAN": {"on_each_member's_sign": {"agree": 7, "disagree": 0}, "on_each_pair's_order": {"agree": 20, "disagree": 0, "too_close_to_tell": 1}, "mean_difference": 0.14, "mean_absolute_difference_as_percent_of_the_mean_size": 2.4, "mean_absolute_difference_in_changes_between_members_as_percent_of_their_mean_size": 8.0}}}, {"quantity": "shift from the substrate's own line, of a surface atom that the species has changed, in eV", "methods_and_checks": ["Plane-wave PAW DFT in VASP 6.6.1, as the difference of total energies with and without a core hole, corrected on a surface for the hole's periodic images. Each functional takes the same structure, which r²SCAN+rVV10 in our DFT code relaxed, mostly from a learned potential's proposal. Each element's binding energies are tied to one measured line, so the functionals' agreement on their size shows little, and it's their changes between members that test them. The runs have a frozen core, and on our test molecules r²SCAN's 2p shifts of Al, Si, P and S were on average 6 to 7% larger than all-electron PySCF's, by up to 0.6 eV, and some metals' were off by as large a share or more. A small shift whose initial- and final-state parts nearly cancel can be off by a larger one. A member with unlike atoms of an element gives the sort that its note names. Unless the quantity names an element, that atom can be of another element from one member to the next, as the one that binds comes first. Outside metals each face has its own zero, its vacuum level, so a change of binding energy between faces includes that of their potentials, and spectra wouldn't show it as it stands. Members can differ in their site and coverage, and their own records have the known errors."], "members": [{"member": "HF", "note": "2p3/2 of surface Si bonded to 4 Ni and Si, and to F of the species; its sort is unchecked against measurements", "r²SCAN": 0.49, "RPBE": 0.43, "PBEsol": 0.43}, {"member": "F2", "note": "2p3/2 of surface Si bonded to 4 Ni and Si, and to F of the species; its sort is unchecked against measurements", "r²SCAN": 0.45, "RPBE": 0.39, "PBEsol": 0.39}, {"member": "NF3", "note": "2p3/2 of surface Si bonded to 3 Ni, and to F and N of the species; its sort is unchecked against measurements", "r²SCAN": 0.95, "RPBE": 0.85, "PBEsol": 0.82}, {"member": "SF4", "note": "2p3/2 of surface Ni bonded to 4 Si, and to S of the species; its sort is unchecked against measurements", "r²SCAN": -0.19, "RPBE": -0.19, "PBEsol": -0.19}, {"member": "SF6", "note": "2p3/2 of surface Ni bonded to 4 Si, and to S of the species; its sort is unchecked against measurements", "r²SCAN": 0.41, "RPBE": 0.37, "PBEsol": 0.36}, {"member": "ClF3", "note": "2p3/2 of surface Si bonded to 4 Ni and Si, and to F of the species; its sort is unchecked against measurements", "r²SCAN": 0.39, "RPBE": 0.33, "PBEsol": 0.32}, {"member": "XeF2", "note": "2p3/2 of surface Ni bonded to 4 Si, and to Xe of the species; its sort is unchecked against measurements", "r²SCAN": -0.87, "RPBE": -0.85, "PBEsol": -0.85}], "agreement": {"margin": 0.1, "all methods": {"on_each_member's_sign": {"agree": 7, "disagree": 0}, "on_each_pair's_order": {"agree": 15, "disagree": 0, "too_close_to_tell": 6}}, "RPBE against r²SCAN": {"on_each_member's_sign": {"agree": 7, "disagree": 0}, "on_each_pair's_order": {"agree": 15, "disagree": 0, "too_close_to_tell": 6}, "mean_difference": -0.0429, "mean_absolute_difference_as_percent_of_the_mean_size": 9.1, "mean_absolute_difference_in_changes_between_members_as_percent_of_their_mean_size": 7.3}, "PBEsol against r²SCAN": {"on_each_member's_sign": {"agree": 7, "disagree": 0}, "on_each_pair's_order": {"agree": 15, "disagree": 0, "too_close_to_tell": 6}, "mean_difference": -0.05, "mean_absolute_difference_as_percent_of_the_mean_size": 10.4, "mean_absolute_difference_in_changes_between_members_as_percent_of_their_mean_size": 8.7}}}, {"quantity": "S 2p3/2 binding energy from the Fermi level, in eV", "methods_and_checks": ["Plane-wave PAW DFT in VASP 6.6.1, as the difference of total energies with and without a core hole, corrected on a surface for the hole's periodic images. Each functional takes the same structure, which r²SCAN+rVV10 in our DFT code relaxed, mostly from a learned potential's proposal. Each element's binding energies are tied to one measured line, so the functionals' agreement on their size shows little, and it's their changes between members that test them. The runs have a frozen core, and on our test molecules r²SCAN's 2p shifts of Al, Si, P and S were on average 6 to 7% larger than all-electron PySCF's, by up to 0.6 eV, and some metals' were off by as large a share or more. A small shift whose initial- and final-state parts nearly cancel can be off by a larger one. A member with unlike atoms of an element gives the sort that its note names. Unless the quantity names an element, that atom can be of another element from one member to the next, as the one that binds comes first. Outside metals each face has its own zero, its vacuum level, so a change of binding energy between faces includes that of their potentials, and spectra wouldn't show it as it stands. Members can differ in their site and coverage, and their own records have the known errors."], "members": [{"member": "SF4", "note": "2p3/2 of S in F2S, bonded to 2 F, and to Ni of the surface; its sort is unchecked against measurements", "r²SCAN": 164.86, "RPBE": 164.77, "PBEsol": 164.82}, {"member": "SF6", "note": "2p3/2 of S in F3S, bonded to 3 F, and to Ni of the surface; its sort is unchecked against measurements", "r²SCAN": 167.55, "RPBE": 167.33, "PBEsol": 167.35}], "agreement": {"margin": 0.1, "all methods": {"on_each_member's_sign": {"agree": 2, "disagree": 0}, "on_each_pair's_order": {"agree": 1, "disagree": 0}}, "RPBE against r²SCAN": {"on_each_member's_sign": {"agree": 2, "disagree": 0}, "on_each_pair's_order": {"agree": 1, "disagree": 0}, "mean_difference": -0.155, "mean_absolute_difference_as_percent_of_the_mean_size": 0.1, "mean_absolute_difference_in_changes_between_members_as_percent_of_their_mean_size": 4.8}, "PBEsol against r²SCAN": {"on_each_member's_sign": {"agree": 2, "disagree": 0}, "on_each_pair's_order": {"agree": 1, "disagree": 0}, "mean_difference": -0.12, "mean_absolute_difference_as_percent_of_the_mean_size": 0.1, "mean_absolute_difference_in_changes_between_members_as_percent_of_their_mean_size": 5.9}}}]}